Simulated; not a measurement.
{"series": "Metals at charge +2 in amorphous MgSiO₃", "what_changes": "the metal", "about": "These values are gathered from the members' own records, and the series may have further members that aren't given here. A pair of members is compared in the methods that have both. The methods disagree on it if two put it in opposite orders, each by more than any stated margin, and it's otherwise too close to tell if one is within that margin. Signs are counted likewise. A percentage is null where the mean size is within the margin. Agreement between methods doesn't show that they're right.", "quantities": [{"quantity": "the barrier to moving 10 Å from the lowest site, in eV", "methods_and_checks": ["Plane-wave PAW DFT, at Γ, as means over one to four periodic amorphous cells. The cells were quenched by a learned potential, or built by bond switching with an assumed chemistry and annealed by one, and then relaxed by DFT. r²SCAN found the structures. The other methods are single points at its lowest sites and its one or two highest tops, and may themselves prefer others. DD-PBE0 is PBE0 with 1/ε∞ of exact exchange. The guest is one added atom, and a charge is the whole cell's. The barriers missed their check, as singly charged ions' barriers in SiO₂ and As₂Se₃ were about a quarter too low, and most other films and charges are unchecked. Cells scatter by about 20%, and barriers over 2.8 eV are usually too high, as lower chains are missed."], "members": [{"member": "Be", "note": "r²SCAN's cells give 2.53 and 3.32.", "r²SCAN": 2.93, "r²SCAN+rVV10": 2.92, "PBEsol": 2.71, "HSE06": 2.92, "DD-PBE0": 2.97}, {"member": "Mg", "note": "r²SCAN's cells give 2.28 and 2.88. Some have doubts on their state or path.", "r²SCAN": 2.58, "r²SCAN+rVV10": 2.57, "PBEsol": 2.42, "HSE06": 2.55, "DD-PBE0": 2.6}, {"member": "Ca", "note": "r²SCAN's cells give 2.73 and 4.19. Some have doubts on their state or path.", "r²SCAN": 3.46, "r²SCAN+rVV10": 3.45, "PBEsol": 3.2, "HSE06": 3.44, "DD-PBE0": 3.45}, {"member": "V", "note": "r²SCAN's cells give 2.35 and 2.19. Some have doubts on their state or path.", "r²SCAN": 2.27, "r²SCAN+rVV10": 2.27, "PBEsol": 2.1, "HSE06": 2.25, "DD-PBE0": 2.32}, {"member": "Cr", "note": "r²SCAN's cells give 2.05 and 3.06. Some have doubts on their state or path.", "r²SCAN": 2.56, "r²SCAN+rVV10": 2.56, "PBEsol": 2.42, "HSE06": 2.58, "DD-PBE0": 2.74}, {"member": "Mn", "note": "r²SCAN's cells give 2.33 and 2.68.", "r²SCAN": 2.5, "r²SCAN+rVV10": 2.51, "PBEsol": 2.28, "HSE06": 2.52, "DD-PBE0": 2.58}, {"member": "Zn", "note": "r²SCAN's cells give 2.43 and 2.87. Some have doubts on their state or path.", "r²SCAN": 2.65, "r²SCAN+rVV10": 2.64, "PBEsol": 2.45, "HSE06": 2.59, "DD-PBE0": 2.69}, {"member": "Ge", "note": "r²SCAN's cells give 2.68 and 3.25.", "r²SCAN": 2.97, "r²SCAN+rVV10": 2.96, "PBEsol": 2.74, "HSE06": 2.95, "DD-PBE0": 3.02}, {"member": "Sr", "note": "r²SCAN's cells give 3.00 and 4.12. Some have doubts on their state or path.", "r²SCAN": 3.56, "r²SCAN+rVV10": 3.56, "PBEsol": 3.44, "HSE06": 3.53, "DD-PBE0": 3.57}, {"member": "Sn", "note": "r²SCAN's cells give 2.76 and 3.35.", "r²SCAN": 3.05, "r²SCAN+rVV10": 3.04, "PBEsol": 2.9, "HSE06": 3.03, "DD-PBE0": 3.01}, {"member": "Ba", "note": "r²SCAN's cells give 3.86 and 5.15. Some have doubts on their state or path.", "r²SCAN": 4.5, "r²SCAN+rVV10": 4.53, "PBEsol": 4.23, "HSE06": 4.31, "DD-PBE0": 4.2}, {"member": "W", "note": "r²SCAN's cells give 3.80 and 3.10. Some have doubts on their state or path.", "r²SCAN": 3.45, "r²SCAN+rVV10": 3.45, "PBEsol": 3.34, "HSE06": 3.43, "DD-PBE0": 3.47}, {"member": "Pb", "note": "r²SCAN's cells give 3.51 and 4.51.", "r²SCAN": 4.01, "r²SCAN+rVV10": 4.01, "PBEsol": 3.82, "HSE06": 3.97, "DD-PBE0": 4.03}], "agreement": {"margin": 0.15, "all methods": {"on_each_member's_sign": {"agree": 13, "disagree": 0}, "on_each_pair's_order": {"agree": 66, "disagree": 0, "too_close_to_tell": 12}}, "r²SCAN+rVV10 against r²SCAN": {"on_each_member's_sign": {"agree": 13, "disagree": 0}, "on_each_pair's_order": {"agree": 66, "disagree": 0, "too_close_to_tell": 12}, "mean_difference": -0.00154, "mean_absolute_difference_as_percent_of_the_mean_size": 0.2, "mean_absolute_difference_in_changes_between_members_as_percent_of_their_mean_size": 1.5}, "PBEsol against r²SCAN": {"on_each_member's_sign": {"agree": 13, "disagree": 0}, "on_each_pair's_order": {"agree": 66, "disagree": 0, "too_close_to_tell": 12}, "mean_difference": -0.188, "mean_absolute_difference_as_percent_of_the_mean_size": 6.0, "mean_absolute_difference_in_changes_between_members_as_percent_of_their_mean_size": 8.1}, "HSE06 against r²SCAN": {"on_each_member's_sign": {"agree": 13, "disagree": 0}, "on_each_pair's_order": {"agree": 66, "disagree": 0, "too_close_to_tell": 12}, "mean_difference": -0.0323, "mean_absolute_difference_as_percent_of_the_mean_size": 1.2, "mean_absolute_difference_in_changes_between_members_as_percent_of_their_mean_size": 6.2}, "DD-PBE0 against r²SCAN": {"on_each_member's_sign": {"agree": 13, "disagree": 0}, "on_each_pair's_order": {"agree": 66, "disagree": 0, "too_close_to_tell": 12}, "mean_difference": 0.0123, "mean_absolute_difference_as_percent_of_the_mean_size": 2.1, "mean_absolute_difference_in_changes_between_members_as_percent_of_their_mean_size": 13.3}}}]}